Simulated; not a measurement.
{"formula": "Sr2HfO4", "space_group": "P4_2/ncm", "property": "elastic stiffness", "method": {"name": "r²SCAN, from the stresses under strains of about 1% with the atoms relaxed, at 0 K", "program": "dft", "known_error": "In our tests of r²SCAN on semiconductors and insulators without moments, the bulk modulus was typically 6% from the measured one (167 crystals), and the shear modulus 4%, mostly too high (57)."}, "notes": ["The constants are the independent ones, in Voigt's notation, with x along a and y in the plane of a and b.", "The first three moduli are a polycrystal's, as Hill's means of Reuss's and Voigt's bounds, and they give the sound speeds and the Debye temperature. The hydrostatic bulk modulus is a single crystal's, in the limit of zero pressure. The minimum conductivity is Cahill's estimate of what vibrations alone would carry in the same solid fully disordered, at high temperature, and isn't the crystal's.", "An elastically stable crystal can still have unstable vibrations.", "The values leave out spin–orbit coupling.", "The remaining notes are on the crystal's structure and ground state.", "The gap in r²SCAN is typically 20 to 30% too narrow, by our tests."], "structure": {"origin_choice": 2, "cell": {"a": 5.821, "c": 12.575}, "sites": [["Sr", "8i", 0.0139, 0.0139, 0.1483], ["Hf", "4c", 0, 0, 0.5], ["O", "4a", 0.75, 0.25, 0], ["O", "4e", 0.25, 0.25, 0.4736], ["O", "8i", 0.0444, 0.0444, 0.6636]], "relaxed_in": "r²SCAN", "starting_structure": "a calculated one from the Materials Project"}, "values": {"bulk_modulus_GPa": 129, "shear_modulus_GPa": 63.9, "young_modulus_GPa": 165, "poisson_ratio": 0.29, "elastically_stable": true, "elastic_constants_GPa": {"C11": 195, "C12": 106, "C13": 87.0, "C33": 214, "C44": 61.1, "C66": 99.7}, "density_g_per_cm3": 6.51, "hydrostatic_bulk_modulus_GPa": 129, "bulk_modulus_bounds_GPa": [129, 129], "shear_modulus_bounds_GPa": [61.8, 66.0], "universal_anisotropy_index": 0.34, "bulk_over_shear_modulus": 2.02, "young_moduli_along_x_y_z_GPa": [129, 129, 163], "linear_compressibilities_along_x_y_z_per_TPa": [2.58, 2.58, 2.58], "longitudinal_sound_speed_km_per_s": 5.74, "transverse_sound_speed_km_per_s": 3.13, "mean_sound_speed_km_per_s": 3.49, "debye_temperature_K": 420, "minimum_lattice_thermal_conductivity_W_per_m_K": 1.1}, "ground_state": {"method": "r²SCAN", "program": "dft", "energy_above_hull_meV_per_atom": 11, "magnetic_order": "none"}, "run_times": {"this_property": ["r²SCAN relaxation in a fixed cell for the elastic constants, 4 runs (28 atoms, 75 k-points): from 4 s (4 steps) to 4 s (6 steps) on one H100 GPU, summing to 17 s.", "r²SCAN relaxation in a fixed cell for the elastic constants (28 atoms, 75 k-points, 3 steps): 13 s on 16 vCPUs (AMD EPYC).", "Together these used 3.5 vCPU-minutes and 17 s of an H100."]}}